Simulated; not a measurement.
{"formula": "Sr2MnS2F2", "space_group": "P-4m2", "property": "electric field gradients and quadrupole couplings", "method": {"name": "r²SCAN", "program": "dft", "known_error": "In our tests on 74 crystals, none a known magnet or with a U, 83 quadrupole couplings lay typically 10% from the measured ones, but small ones can be far off, and in four salts with nearly degenerate d orbitals Fe's Mössbauer splittings were mostly 1.6 to 3 times too large."}, "notes": ["The gradients are for atoms at rest. Vzz is the tensor's principal value of largest size. A coupling is the size of eQVzz/h, for the isotope's tabulated quadrupole moment Q (Stone, IAEA, INDC(NDS)-0833, 2021). A site's number counts its element's sites in the structure's order.", "The gradients are those of the magnetic state, whose order, uneven filling of the orbitals or slight distortion can give a site a gradient or an asymmetry that the structure's symmetry forbids. Where it makes a site's atoms differ, the largest is given. An NQR line leaves out the hyperfine field of that order, which would split it.", "The remaining notes are on the crystal's structure and ground state.", "r²SCAN can choose the wrong magnetic order, or give one to a crystal that really has none."], "caution": "Some of these results are doubtful; see the notes after them.", "structure": {"cell": {"a": 3.922, "c": 8.894}, "sites": [["Sr", "2g", 0, 0.5, 0.3348], ["Mn", "1a", 0, 0, 0], ["S", "2g", 0, 0.5, 0.8374], ["F", "1c", 0.5, 0.5, 0.5], ["F", "1d", 0, 0, 0.5]], "relaxed_in": "r²SCAN", "starting_structure": "a calculated one from the Open Quantum Materials Database"}, "values": {"sites": {"Sr": {"Vzz_1e21_V_per_m2": -1.1, "asymmetry": 0.15, "isotope": "87Sr", "quadrupole_coupling_size_MHz": 8.11, "highest_NQR_line_MHz": 1.35}, "Mn": {"Vzz_1e21_V_per_m2": 0.103, "asymmetry": 0.0, "Vzz_axis": "along c", "isotope": "55Mn", "quadrupole_coupling_size_MHz": 0.824, "highest_NQR_line_MHz": 0.247}, "S": {"Vzz_1e21_V_per_m2": 4.92, "asymmetry": 0.85, "isotope": "33S", "quadrupole_coupling_size_MHz": 8.25, "highest_NQR_line_MHz": 4.59}, "F1": {"Vzz_1e21_V_per_m2": 1.47, "asymmetry": 0.0}, "F2": {"Vzz_1e21_V_per_m2": 1.79, "asymmetry": 0.0}}}, "ground_state": {"method": "r²SCAN", "program": "dft", "energy_above_hull_meV_per_atom": 22, "magnetic_order": "antiferromagnetic"}, "notes_on_the_results": {"notes": ["By Löwdin's projections, Mn's d orbitals hold 5.38 electrons, and dxy + dx²−y² − (dxz + dyz)/2 − dz² is −0.01, with z along the axis of Vzz. These counts move charge from anions to cations, so they compare only between sites with like neighbours, and to about 0.03 electron. A positive imbalance makes Vzz more positive, but uneven p orbitals, which aren't counted, often outweigh it.", "Where the asymmetry is near 1, Vzz's sign and axis say little.", "The remaining notes are on the crystal's structure and ground state.", "Without a U, the gap in r²SCAN of a compound with moments on an open d shell can be several times too narrow."]}, "run_times": {"this_property": ["r²SCAN single point with electric field gradients (14 atoms, 147 k-points, spin-polarised): 53 s on 4 vCPUs (AMD EPYC).", "r²SCAN single point (14 atoms, 147 k-points, spin-polarised): 55 s on 4 vCPUs (AMD EPYC).", "Together these used 7.2 vCPU-minutes."]}}